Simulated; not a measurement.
{"formula": "WAl5", "space_group": "P6_322", "property": "phonon-limited electrical resistivity", "method": {"name": "Harmonic phonons and their coupling to the electrons by linear response in r²SCAN, without spin–orbit coupling, and then the Boltzmann equation, whose result our own script scales to the converged plasma energy", "program": "dft", "known_error": "In our tests it gave 0.35 to 1.6 times the measured resistivities of 37 compounds, and typically 0.85 times."}, "notes": ["The mesh of phonons stands for a supercell 15 Å wide. The electrons' smearing of 0.4 eV, with which the phonons were calculated, can hide a weak charge-density wave. For the sums over the Fermi surface, the phonons and their coupling were interpolated onto a much denser mesh.", "The resistivity that is given without an axis is the inverse of the conductivity's mean over directions, the mean free path is a mean too, and the plasma energy a root mean square.", "Spin–orbit coupling is left out, which may matter with W.", "In our tests on 20 superconductors, λ in r²SCAN was typically 1.5 times the value inferred from experiment."], "caution": "Some of these results are doubtful; see the notes after them.", "structure": {"cell": {"a": 4.867, "c": 8.837}, "sites": [["W", "2c", "1/3", "2/3", 0.25], ["Al", "2b", 0, 0, 0.25], ["Al", "2d", "1/3", "2/3", 0.75], ["Al", "6g", 0.6625, 0, 0]], "relaxed_in": "r²SCAN", "starting_structure": "a calculated one from the Materials Project"}, "values": {"resistivity_300K_microohm_cm": 11, "resistivity_by_axis_300K_microohm_cm": {"a": 9.7, "c": 14}, "resistivity_rise_300K_percent_per_K": 0.41, "resistivity_77K_microohm_cm": 1.1, "resistivity_of_8nm_wire_along_best_of_three_axes_300K_microohm_cm": 35, "current_weighted_mean_free_path_300K_nm": 24, "drude_lifetime_300K_fs": 28, "electronic_thermal_conductivity_by_wiedemann_franz_300K_W_per_m_K": 68, "plasma_energy_eV": 4.0, "plasma_energy_by_axis_eV": {"a": 4.2, "c": 3.7}, "root_mean_square_fermi_speed_1e6_m_per_s": 0.78, "states_of_both_spins_at_fermi_level_per_eV_per_atom": 0.15, "electron_phonon_coupling_lambda": 0.16, "transport_electron_phonon_coupling": 0.17, "phonon_energy_below_which_half_of_the_transport_coupling_lies_meV": 27, "phonon_energy_below_which_half_of_the_resistivity_at_77K_lies_meV": 17}, "ground_state": {"method": "r²SCAN", "program": "dft", "energy_above_hull_meV_per_atom": 0, "magnetic_order": "none"}, "notes_on_the_results": {"notes": ["In μΩ cm, the resistivity is 1207 times the transport coupling, λ_tr, over the square of the plasma energy in eV, times 0.89 for how fully 300 K excites the phonons, and times 0.98 for the rest: the current favours the states that scatter least, and the bands change within kT of the Fermi level. The rise with temperature and the value at 77 K are by Ziman's formula, which at 77 K lay 10 to 80% above the full Boltzmann equation in our tests.", "The wire is a square one along a, the best of three directions at right angles, whose walls scatter every electron diffusely. Wires in other directions may differ: in our two tests on cubic metals, they gave up to 7% more in NiAl, and about twice as much in ReO₃.", "The mean free path isn't scaled to the converged plasma energy, and its convergence with the mesh for the Fermi surface wasn't checked. With an eighth of the points on the mesh for the Fermi surface, the resistivity comes out within 1%, and the wire's differs by 4%. The full mesh's density of states is within 3% of the converged one. The phonons' own mesh wasn't refined. At q = (0.5, 0, 0) and q = (0.5, 0, 0.5) in the reciprocal axes of the cell that is given, where a distortion would double the primitive cell, the phonons are merely interpolated, so an instability there could be missed."]}, "run_times": {"this_property": ["r²SCAN single point, 2 runs (12 atoms): 6 s (75 k-points) and 14 s (600 k-points) on 4 vCPUs (AMD EPYC).", "r²SCAN relaxation (12 atoms, 320 k-points, 4 steps): 7 s on 16 vCPUs (AMD EPYC).", "r²SCAN DFPT electron–phonon coupling with its ground state, Boltzmann resistivity and Eliashberg equations (12 atoms, 144 k-points, 18-point q-mesh, 3,888-point fine k- and q-mesh): 35 min on 60 vCPUs (AMD EPYC).", "Together these used 35 vCPU-hours."]}}